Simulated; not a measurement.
{"formula": "ZnNb6S8", "space_group": "P-3", "property": "band gap", "method": {"name": "HSE06, without phonons or spin–orbit coupling", "program": "dft", "known_error": "In our tests HSE06 closed several narrow gaps, of up to 0.3 eV, and an optical one of 0.75 eV. A zero can also be false where the real crystal has a lower symmetry."}, "notes": ["The calculation keeps the crystal's symmetry, so it could miss a gap that needs orbitals or charges to order, or atoms to pair."], "values": {"band_gap_eV": 0.0}, "structure": {"cell": {"a": 9.656, "c": 3.363}, "sites": [["Zn", "1a", 0, 0, 0], ["Nb", "6g", 0.1109, 0.4852, 0.2503], ["S", "2d", "1/3", "2/3", 0.75], ["S", "6g", 0.0577, 0.7138, 0.2493]], "relaxed_in": "r²SCAN", "starting_structure": "a calculated one from the Materials Project"}, "ground_state": {"method": "r²SCAN", "program": "dft", "energy_above_hull_meV_per_atom": 71, "band_gap_eV": 0.0, "magnetic_order": "none"}, "run_times": {"this_property": ["HSE06 single point with band energies (15 atoms, 81 k-points, bands at 10 k-points): 55 s on 16 vCPUs (AMD EPYC).", "HSE06 single point (15 atoms, 81 k-points): 25 s on 16 vCPUs (AMD EPYC).", "Together these used 21 vCPU-minutes."]}}